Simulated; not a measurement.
{"formula": "Li4FeCr3O8", "space_group": "C2/m", "property": "magnetic ground state among collinear orders", "method": {"name": "r²SCAN+U (U = 2.5 eV on Fe and 1 eV on Cr)", "program": "dft", "known_error": "On oxides and halides with a U in our tests, it told rightly whether a magnet has a net moment or is an antiferromagnet in 158 of 184, missed measured ordered moments by 0.3 μB on average, and gave an order to 10 of 11 that really have none. Its competing phases and elements may have used any of our builds. Put on one zero, their energies agreed within 0.13 meV per atom in nine of ten, but about one magnetic run in fifty ended in another state."}, "notes": ["The moments are spins alone, and a site's is that within a sphere whose radius is about 0.4 of its atom's shortest bond.", "A label such as Cr1 counts that element's sites, in the structure's order.", "In our tests on oxides, the gap in r²SCAN with a U missed measured ones by 0.5 eV on average, and was about as often too wide as too narrow."], "caution": "Some of these results are doubtful; see the notes after them.", "values": {"magnetic_order": "antiferromagnetic", "kind_of_order_is_decided_in_this_method": true, "net_moment_μB_per_formula_unit": 0.0, "site_moments_μB": {"Fe": [3.96, -3.96], "Cr1": [2.42, -2.42], "Cr2": [2.42, -2.42], "O1": [0.09, -0.09], "O3": [0.1, -0.1]}, "list_of_orders": [{"order": "the ground state's order (spins opposed in half of the Cr1–Cr2 pairs at 2.93 Å, half of the Cr2–Cr2 pairs at 2.93 Å and half of the Cr1–Fe pairs at 5.07 Å)", "energy_meV_per_magnetic_atom": -42}, {"order": "spins opposed in half of the Cr1–Cr2 pairs at 2.93 Å, all of the Cr2–Cr2 pairs at 2.93 Å and all of the Cr1–Fe pairs at 5.07 Å", "energy_meV_per_magnetic_atom": -39}, {"order": "spins opposed in all of the Cr1–Cr2 pairs at 2.93 Å, none of the Cr2–Cr2 pairs at 2.93 Å and all of the Cr1–Fe pairs at 5.07 Å", "energy_meV_per_magnetic_atom": -39}, {"order": "Cr opposed to Fe (spins opposed in none of the Cr1–Cr2 pairs at 2.93 Å, none of the Cr2–Cr2 pairs at 2.93 Å and all of the Cr1–Fe pairs at 5.07 Å)", "energy_meV_per_magnetic_atom": -34}, {"order": "parallel spins", "energy_meV_per_magnetic_atom": 0}]}, "structure": {"cell": {"a": 10.169, "b": 5.833, "c": 5.048, "beta": 109.33}, "sites": [["Li", "4e", 0.25, 0.25, 0], ["Li", "4i", 0.2503, 0, 0.5032], ["Fe", "2a", 0, 0, 0], ["Cr", "2b", 0, 0.5, 0], ["Cr", "4h", 0, 0.252, 0.5], ["O", "4i", 0.1134, 0, 0.7359], ["O", "4i", 0.3865, 0, 0.2558], ["O", "8j", 0.114, 0.2537, 0.2447]], "relaxed_in": "r²SCAN+U (U = 2.5 eV on Fe and 1 eV on Cr)", "starting_structure": "a calculated one from the Materials Project"}, "ground_state": {"method": "r²SCAN+U", "program": "dft", "energy_above_hull_meV_per_atom": 7}, "notes_on_the_results": {"notes": ["By their coarse meshes of k-points, the list's energies can be several meV off.", "Spins are opposed in all of the Cr2–Cr2 pairs at 2.89 Å and in half of the Cr1–Cr2 pairs at 2.91 Å.", "This is the lowest state found from 20 collinear starts. The list's distances and energies, per Fe or Cr atom, are from rougher runs with fewer k-points, on the structure relaxed from parallel spins. With the two compared states relaxed and with the full k-points, this state lies 47 meV per Fe or Cr atom below parallel spins. The list leaves out further states, from −38 up.", "By our own fit to the orders' energies, the couplings compete. So a non-collinear order, which this search leaves out, is likely to be lower on the undistorted crystal, although this order's distortion can make up for that.", "In its magnetic order, a distortion shifts atoms by up to 0.02 Å, which is averaged out in the structure that is given."]}}